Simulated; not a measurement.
{"formula": "Sb5O6(PO4)", "space_group": "P2_12_12_1", "property": "refractive index and optical absorption", "method": {"name": "r²SCAN by independent particles, moved to HSE06's gap, without excitons, local fields, phonons or spin–orbit coupling", "program": "dft", "known_error": "In our tests on 54 crystals with direct gaps over 1.2 eV, it missed the refractive index measured below the gap by 3% on average, while Abbe numbers were about a quarter too high, and absorption near the edge was often only half the measured."}, "notes": ["If p, d or f levels of Sb form a band edge, spin–orbit coupling mixes them, which can brighten a weak or forbidden transition, though not one that parity forbids.", "The remaining notes are on the crystal's structure and ground state.", "The gap in r²SCAN is typically 20 to 30% too narrow, by our tests."], "caution": "Some of these results are doubtful; see the notes after them.", "values": {"refractive_index_at_long_wavelengths": 2.08, "electronic_permittivity": 4.34, "refractive_index_at_589_nm": 2.15, "refractive_index_at_589_nm_by_polarisation": {"along a": 2.19, "along b": 2.15, "along c": 2.12}, "birefringence_at_long_wavelengths": 0.064, "birefringence_at_589_nm": 0.072, "abbe_number": 22, "onset_of_direct_absorption_at_1_per_μm_eV": 4.34, "onset_above_band_gap_eV": 0.01, "onset_of_direct_absorption_at_10_per_μm_eV": 4.45, "direct_absorption_at_589_nm_per_μm": 0, "efficiency_of_an_ideal_solar_cell_0.5_μm_thick_by_direct_absorption_percent": 0.0}, "structure": {"cell": {"a": 6.838, "b": 7.187, "c": 20.028}, "sites": [["Sb", "4a", 0.0903, 0.2305, 0.1456], ["Sb", "4a", 0.0915, 0.4957, 0.8047], ["Sb", "4a", 0.1092, 0.5339, 0.5004], ["Sb", "4a", 0.1244, 0.7232, 0.1886], ["Sb", "4a", 0.1493, 0.979, 0.8393], ["P", "4a", 0.0967, 0.0952, 0.5271], ["O", "4a", 0.0323, 0.9803, 0.3434], ["O", "4a", 0.0674, 0.6308, 0.2803], ["O", "4a", 0.0668, 0.1767, 0.5973], ["O", "4a", 0.0764, 0.4707, 0.9944], ["O", "4a", 0.1127, 0.2611, 0.4757], ["O", "4a", 0.1215, 0.6288, 0.4099], ["O", "4a", 0.1546, 0.09, 0.7463], ["O", "4a", 0.1502, 0.454, 0.7025], ["O", "4a", 0.2166, 0.0222, 0.0222], ["O", "4a", 0.2256, 0.737, 0.7999]], "relaxed_in": "r²SCAN", "starting_structure": "a measured one from the Crystallography Open Database"}, "ground_state": {"method": "r²SCAN", "program": "dft", "energy_above_hull_meV_per_atom": 6, "magnetic_order": "none"}, "notes_on_the_results": {"notes": ["Every transition is moved up by 0.66 eV, which makes the least direct gap 4.34 eV, as in HSE06. That is also its band gap, to within 0.02 eV.", "The transition across r²SCAN's least direct gap, at Γ, is weak: its Kane energy 2|p|²/m is 0.84 eV, as a mean over polarisations (1.0 along a, 1.5 along b and 0.00 along c). Several states lie at each end, and the Kane energy is summed over those at one end. The first transition at that point whose mean Kane energy is 1 eV or more lies 0.05 eV higher.", "The polarisations' onsets lie close together: their spread, from where one reaches 1 per μm to where all do, is 0.01 eV.", "Up to 11 eV, the mean ε₂, smoothed by 0.1 eV, has a peak of 6.4 at 7.1 eV.", "Spin–orbit coupling, which is left out, narrows the least direct gap by 0.07 eV, and may move the onsets by as much.", "The onsets share the error of HSE06's gap. In our tests on crystals other than halides to which it gave 4 to 6 eV, HSE06 missed 14 measured band gaps by 0.4 eV on average, nearly always too narrow, and 28 edges of absorption by as much, either way."]}, "run_times": {"this_property": ["HSE06 single point with band energies (64 atoms, 9 k-points, bands at 7 k-points): 2.6 min on 32 vCPUs (Intel Xeon).", "r²SCAN single point with independent-particle optics (64 atoms, 18 k-points, 483 bands, k·p interpolation between the k-points): 1.9 min on 16 vCPUs (AMD EPYC).", "r²SCAN single point with independent-particle optics (64 atoms, 18 k-points, 1 k-point for the optics, 114 empty bands): 84 s on 16 vCPUs (AMD EPYC).", "Together these used 2.3 vCPU-hours."]}}